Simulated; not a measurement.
{"formula": "Cr2Ti6O15", "space_group": "P-1", "property": "refractive index and optical absorption", "method": {"name": "r²SCAN+U by independent particles, moved to HSE06's gap, without excitons, local fields, phonons or spin–orbit coupling", "program": "dft", "known_error": "We have no test on magnets, and in our tests on 54 other crystals with direct gaps over 1.2 eV, it missed the refractive index measured below the gap by 3% on average."}, "notes": ["In a magnet one shift for all transitions is crude, and those within an ion's own shell, which colour many such crystals, are missing.", "The onsets share the error of HSE06's gap. In our tests on 44 magnetic insulators of 3d metals, HSE06 missed the measured gap, mostly an edge of absorption, by 0.7 eV on average, and was usually too wide.", "The remaining notes are on the crystal's structure and ground state.", "In our tests on oxides, the gap in r²SCAN with a U missed measured ones by 0.5 eV on average, and was about as often too wide as too narrow.", "r²SCAN+U can choose the wrong magnetic order, or give one to a crystal that really has none."], "structure": {"cell": {"a": 5.465, "b": 7.156, "c": 13.34, "alpha": 100.53, "beta": 97.27, "gamma": 108.55}, "sites": [["Cr", "2i", 0.2017, 0.2151, 0.0414], ["Cr", "2i", 0.2122, 0.7134, 0.0397], ["Ti", "2i", 0.1465, 0.9619, 0.8215], ["Ti", "2i", 0.1647, 0.4732, 0.8315], ["Ti", "2i", 0.1644, 0.6003, 0.4318], ["Ti", "2i", 0.1772, 0.1056, 0.4382], ["Ti", "2i", 0.4952, 0.6906, 0.6977], ["Ti", "2i", 0.4966, 0.1864, 0.7001], ["O", "2i", 0.0715, 0.8475, 0.4767], ["O", "2i", 0.0833, 0.2352, 0.8918], ["O", "2i", 0.0856, 0.4518, 0.0821], ["O", "2i", 0.1234, 0.0201, 0.6877], ["O", "2i", 0.1443, 0.6438, 0.2903], ["O", "2i", 0.1918, 0.9423, 0.9726], ["O", "2i", 0.1944, 0.5677, 0.5747], ["O", "2i", 0.2206, 0.1768, 0.1825], ["O", "2i", 0.2348, 0.7317, 0.7796], ["O", "2i", 0.2656, 0.3595, 0.3906], ["O", "2i", 0.4, 0.4357, 0.7429], ["O", "2i", 0.4166, 0.0566, 0.3478], ["O", "2i", 0.4283, 0.6369, 0.948], ["O", "2i", 0.468, 0.2256, 0.5561], ["O", "2i", 0.4892, 0.8515, 0.1619]], "relaxed_in": "r²SCAN+U (U = 1 eV on Cr and 1.4 eV on Ti)", "starting_structure": "a calculated one from the Open Quantum Materials Database"}, "values": {"refractive_index_at_long_wavelengths": 2.37, "electronic_permittivity": 5.63, "refractive_index_at_589_nm": 2.49, "refractive_index_at_589_nm_by_polarisation": {"at 21° from b": 2.41, "at 52° from c": 2.47, "at 39° from c": 2.57}, "birefringence_at_long_wavelengths": 0.15, "birefringence_at_589_nm": 0.163, "abbe_number": 15, "onset_of_direct_absorption_at_1_per_μm_eV": 3.08, "onset_above_band_gap_eV": 0.29, "onset_of_direct_absorption_at_10_per_μm_eV": 3.94, "direct_absorption_at_589_nm_per_μm": 0, "efficiency_of_an_ideal_solar_cell_0.5_μm_thick_by_direct_absorption_percent": 3.9}, "ground_state": {"method": "r²SCAN+U", "program": "dft", "energy_above_hull_meV_per_atom": 25, "magnetic_order": "antiferromagnetic"}, "notes_on_the_results": {"notes": ["Every transition is moved up by 1.09 eV, which makes the least direct gap 2.85 eV, as in HSE06. The band gap in HSE06 is 2.79 eV, and without phonons nothing is absorbed between the two.", "The transition across r²SCAN+U's least direct gap is forbidden or nearly so: its Kane energy 2|p|²/m is under 0.01 eV. The first transition at that point whose mean Kane energy is 1 eV or more lies 1.77 eV higher.", "Some polarisation reaches 1 per μm at 3.02 eV, and at 3.33 eV all of them do, a spread of 0.32 eV. The first polarisation lies at 50° from c and the last at 29° from a, 84° apart.", "Up to 10 eV, the mean ε₂, smoothed by 0.1 eV, has peaks of 8.2 at 5.3 eV and 7.8 at 9.1 eV.", "Sunlight (AM1.5G) offers 3.2 mA/cm² above the band gap of 2.79 eV, of which a film 500 nm thick on a mirror, with no reflection at its front, absorbs 1.7 by direct transitions. With only the radiative loss of a perfect absorber with that gap, a film's efficiency would be 3.9%."]}, "run_times": {"this_property": ["HSE06 single point with band energies (92 atoms, 6 k-points, bands at 2 k-points, spin-polarised): 1.7 min on 32 vCPUs (AMD EPYC).", "r²SCAN+U single point with independent-particle optics (92 atoms, 60 k-points, 30-point k-mesh for the optics, 767 bands, k·p interpolation between the k-points, spin-polarised): 12 min on 16 vCPUs (AMD EPYC).", "r²SCAN+U single point with independent-particle optics (92 atoms, 60 k-points, 1 k-point for the optics, 280 empty bands, spin-polarised): 6.3 min on 32 vCPUs (AMD EPYC).", "Together these used 7.5 vCPU-hours."]}}